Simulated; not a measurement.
{"formula": "LiYbW2O8", "space_group": "P2/c", "property": "a calculation that gave no result", "of": "the electronic and static permittivities, Born charges and optical vibrations at Γ", "method": {"name": "the dielectric response, starting from the crystal as relaxed in PBE0", "program": "our DFT code", "in_general": "Perturbation theory gives the electronic permittivity and, except in most magnets, the Born charges. Where it can't take the ground state's functional, another stands in. Harmonic vibrations give the ions' part. Against measurements, r²SCAN's electronic permittivity was typically 5% off (HSE06's 2%), at worst 31% high or 66% low, and the top frequency 3%. Across 120 crystals, r²SCAN's static permittivity was typically 4% off below 20, and 21% above. Our DFT code gives the electrons' response and force constants. A repeat uses VASP. Our own scripts take slopes where runs give only forces or Berry phases, impose symmetry and sum rules, find the modes, and apply Gonze and Lee's formulas."}, "notes": ["Its times may leave out other runs that it had begun."], "structure": {"cell": {"a": 4.954, "b": 5.922, "c": 10.866, "beta": 114.92}, "sites": [["Li", "2e", 0, 0.2459, 0.25], ["Yb", "2f", 0.5, 0.8215, 0.25], ["W", "4g", 0.2654, 0.323, 0.0158], ["O", "4g", 0.157, 0.3938, 0.5975], ["O", "4g", 0.2289, 0.1312, 0.1329], ["O", "4g", 0.2817, 0.1421, 0.8884], ["O", "4g", 0.3457, 0.4068, 0.3895]], "relaxed_in": "PBE0", "starting_structure": "a calculated one from the Materials Project"}, "notes_on_the_results": {"notes": ["The electrons, or their response, did not reach self-consistency."]}, "run_times": {"this_calculation": ["Our DFT code, PBE0 single point (48 atoms, 16 k-points, spin-polarised): 1.7 h on 16 vCPUs (AMD EPYC).", "Our DFT code, PBE0 DFPT permittivity and Born charges with their ground state, with its SCF unconverged (48 atoms, 16 k-points, spin-polarised): 3.8 min on 32 vCPUs (AMD EPYC).", "Our DFT code, PBE0 DFPT permittivity and Born charges with their ground state, stopped by an error (48 atoms, 16 k-points, spin-polarised): 94 min on 32 vCPUs (AMD EPYC).", "Together these used 79 vCPU-hours."]}}